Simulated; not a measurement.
{"fragment": "WHO2Cl", "formula": "WHO2Cl", "face": "W(110)", "about": "Part of a network of reactions for the thermal atomic layer deposition of W on itself. The slab was cut from the crystal at rev-vdW-DF2's lattice (a = 3.172 Å), and is 6.7 Å thick, with its lowest 50% of atoms held. In rev-vdW-DF2's tests of this slab with Cl, CO and an adatom, a finer k-mesh than the energies' moved an energy of adsorption by up to 0.04 eV (2.1%), a wider cell (where the site was the same) by 0.010 eV (0.5%), and more held layers by 0.02 eV (0.8%), where the percentages are of those energies' mean size.", "method": "Plane-wave PAW DFT. rev-vdW-DF2 made the structures and vibrations, from starts that learned potentials proposed, and r²SCAN+rVV10, optB88-vdW and RPBE are single points on those structures. optB88-vdW is close kin to rev-vdW-DF2, so their agreement shows little, and RPBE has no dispersion, so it binds large fragments too weakly. A star marks what is adsorbed. Each fragment is alone in its cell on a clean face, where a film that grows is crowded and rough. Energies are electronic, with no zero-point energy unless they say so. The slab is W64, with its lowest 32 atoms held, in a cell of 1.14 nm² by 25 Å, with a dipole correction. Its k-mesh is 3×3 for structures and 3×3 for energies, which are extrapolated from a Gaussian smearing of 0.2 eV. Each energy had a search for lower electronic states. rev-vdW-DF2's also tested for a magnet, and the other methods have spin only where it found one. Free molecules and solids were relaxed in rev-vdW-DF2 too, in cells and meshes of their own, and each method has one cutoff for them and the slab. Atoms count as bonded within 1.22 times the sum of their covalent radii plus 0.1 Å, and hollows of different stacking aren't told apart. Wavenumbers are with the slab held still, so by the reduced mass the stretch of a bond to one of its atoms is too low, by up to about half where that atom is much the lighter.", "search": "The learned potential PET-MAD relaxed 112 starts, which were made by docking it at random sites. It then tried 64 changes to the lowest. Another learned potential relaxed 144 more starts. DFT relaxed 5 of the proposed structures.", "known_errors": ["Against 9 binding energies of H, O and small molecules on Ru, Rh and Ir, derived from measurements, the mean absolute error was 0.33 eV (29% of the mean size) in rev-vdW-DF2, 0.49 (43%) in r²SCAN+rVV10, 0.33 (29%) in optB88-vdW and 0.29 (25%) in RPBE. In rev-vdW-DF2, all of them were too strong. RPBE's error is mostly that of NH₃ and two alkanes, which it binds too weakly or not at all. In rev-vdW-DF2, 7 differences between them of over 0.2 eV (0.61 on average) were 25% off, and 100% had the right sign. So rev-vdW-DF2 missed our pass mark (0.2 eV and 25%, with differences under 50% off and 85% right in sign). Trends between faces are barely tested. No measured case had a halogen, a precursor or a large ligand, or was on Mo or a compound.", "In all 26 whole reactions that were checked against tabulated enthalpies (of metal halides, carbonyls and RuO₄), all four methods put the way from the gaseous precursor to the film too far uphill, by a mean 1.6 to 1.9 eV a molecule (47% to 57% of the mean size). Their spread doesn't show this error, and how it's shared among the steps is unknown.", "A random 75 early fragments were searched again, about three times as hard and from another seed. In rev-vdW-DF2 that found a state over 0.1 eV lower (3% of a mean formation energy) in 6 of them, by at most 0.8 eV. The larger ones among them had had about 50 to 65 starts on PET-MAD, where later ones have 112."], "first_starts_that_became_something_else_on_PET-MAD": {"WO2Cl* + H*": 25, "WHO2* + Cl*": 15, "WHOCl* + O*": 3, "WO2* + Cl* + H*": 1}, "formation_energy_eV": {"reaction": "W(solid) + HCl(g) + 2 H2O(g) → WHO2Cl* + 2 H2(g)", "rev-vdW-DF2": -3.84, "r²SCAN+rVV10": -4.05, "optB88-vdW": -4.08, "RPBE": -2.67, "range": "1.41 eV, 39% of their mean size (0.24 eV without RPBE)", "signs": "agree"}, "in_rev-vdW-DF2": {"bonded": "W to 4 W; Cl to 1 W; H to 1 W; O to 1 W (×2)", "bonds_to_the_slab_Å": {"W1–W(s)": [2.61, 2.62, 2.81, 3.07], "Cl2–W(s)": [2.53], "H3–W(s)": [1.91], "O4–W(s)": [2.01], "O5–W(s)": [1.95]}, "own_bonds_Å": {"W1–Cl2": 2.49, "W1–H3": 1.94, "W1–O4": 1.85, "W1–O5": 1.93}, "bader_charge_e": -1.62, "bader_charges_e": {"W1": 1.38, "Cl2": -0.58, "H3": -0.41, "O4": -1.01, "O5": -1.0}, "work_function_eV": {"clean": 5.02, "with_it": 5.08}, "d_band_centre_of_the_bonded_atoms_when_clean_eV": 0.0, "largest_move_of_a_slab_atom_Å": 0.2, "wavenumbers_cm-1": "87 98 111 144 170 196 245 273 381 436 488 629 681 1072 1353", "poses_and_their_eV_above_it_on_the_structures_mesh": [["W to 4 W; Cl to 1 W; H to 1 W; O to 1 W (×2)", 0.0], ["W to 4 W; H to 1 W; O to 3 W; O to 1 W", 0.01], ["W to 4 W; Cl to 1 W; H to 1 W; O to 3 W; O to 1 W", 0.12]], "structure_Å": "W1 0.00 0.00 2.04; Cl2 -2.03 1.31 2.62; H3 -1.31 -1.42 1.91; O4 1.48 -1.11 2.18; O5 0.89 1.71 2.08; W(s) -1.93 1.38 0.10; W(s) -1.08 -1.26 0.03; W(s) 0.89 1.54 0.14; W(s) 1.73 -1.21 0.19"}, "doubts": ["Some of these results are doubtful; see the notes after them."], "notes_on_the_results": {"doubts": ["In DFT 1 of its 5 starts didn't stay whole, and the lowest of those became WO2Cl* + H*, so this minimum may be a high and short-lived one, whose energy is no guide to how strongly the face binds it."]}, "run_times": ["a search for a fragment's poses with the learned potential PET-MAD (69 atoms): 507 s on 16 vCPUs (Intel Xeon).", "relaxations with a learned potential, and not DFT (69 atoms): 20 s on one shared H100.", "rev-vdW-DF2 relaxation of a slab, 6 runs (64 to 69 atoms): 78 to 1,004 s each on 16 vCPUs (AMD EPYC, Intel Xeon).", "rev-vdW-DF2 single point on a slab, with a search for lower electronic states, 4 runs (64 to 69 atoms): 122 to 514 s each on 16 vCPUs (AMD EPYC, Intel Xeon).", "r²SCAN+rVV10 single point on a slab, with a search for lower electronic states, 2 runs (64 to 69 atoms): 151 to 216 s each on 16 vCPUs (AMD EPYC).", "optB88-vdW single point on a slab, with a search for lower electronic states, 2 runs (64 to 69 atoms): 45 to 238 s each on 16 vCPUs (AMD EPYC, Intel Xeon).", "RPBE single point on a slab, with a search for lower electronic states, 2 runs (64 to 69 atoms): 29 to 55 s each on 16 vCPUs (AMD EPYC).", "rev-vdW-DF2 force constants of an adsorbate by finite differences in the DFT code (69 atoms): 2,655 s on 16 vCPUs (Intel Xeon)."]}